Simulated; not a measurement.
{"formula": "BaRhIrGe2", "space_group": "I-4m2", "property": "electric field gradients and quadrupole couplings", "method": {"name": "r²SCAN", "program": "dft", "known_error": "These runs use's own PAW data, which differ from the ground state's."}, "notes": ["The gradients are for atoms at rest. Vzz is the tensor's principal value of largest size. A coupling is the size of eQVzz/h, for the isotope's tabulated quadrupole moment Q (Stone, IAEA, INDC(NDS)-0833, 2021).", "Spin–orbit coupling is left out, which can move the gradients at and beside Ir. In our tests it moved some heavy elements' by next to nothing, and Bi's in Bi₂Se₃ by over half."], "caution": "Some of these results are doubtful; see the notes after them.", "structure": {"cell": {"a": 4.188, "c": 12.196}, "sites": [["Ba", "2a", 0, 0, 0], ["Rh", "2c", 0, 0.5, 0.25], ["Ir", "2d", 0, 0.5, 0.75], ["Ge", "4e", 0, 0, 0.3526]], "relaxed_in": "r²SCAN", "starting_structure": "a calculated one from the Open Quantum Materials Database"}, "values": {"sites": {"Ba": {"Vzz_1e21_V_per_m2": -12.6, "asymmetry": 0.0, "isotope": "137Ba", "quadrupole_coupling_size_MHz": 72.2, "highest_NQR_line_MHz": 36.1}, "Rh": {"Vzz_1e21_V_per_m2": 1.08, "asymmetry": 0.0}, "Ir": {"Vzz_1e21_V_per_m2": 10.1, "asymmetry": 0.0, "Vzz_axis": "along c", "isotope": "191Ir", "quadrupole_coupling_size_MHz": 200, "highest_NQR_line_MHz": 100.0}, "Ge": {"Vzz_1e21_V_per_m2": 3.5, "asymmetry": 0.65, "isotope": "73Ge", "quadrupole_coupling_size_MHz": 16.6, "highest_NQR_line_MHz": 2.67}}}, "ground_state": {"method": "r²SCAN", "program": "dft", "energy_above_hull_meV_per_atom": 0, "magnetic_order": "none"}, "notes_on_the_results": {"notes": ["By Löwdin's projections in the DFT code, Ir's d orbitals hold 8.09 electrons, and dxy + dx²−y² − (dxz + dyz)/2 − dz² is −0.18, with z along the axis of Vzz. These counts move charge from anions to cations, so they compare only between sites with like neighbours, and to about 0.03 electron. A positive imbalance makes Vzz more positive, but uneven p orbitals, which aren't counted, often outweigh it.", "The gradient at Ir is less sure than the known error says.", "At Ba, Rh and Ge, a coarser mesh of k-points may change the gradient by up to a quarter, or by 0.04 × 10²¹ V/m² where it is small."]}, "run_times": {"this_property": ["r²SCAN single point with electric field gradients (5 atoms, 4,000 k-points): 72 s on 4 vCPUs (Intel Xeon).", "r²SCAN single point with electric field gradients on a coarser k-mesh as a check (5 atoms, 1,728 k-points): 25 s on 4 vCPUs (Intel Xeon).", "r²SCAN single point (5 atoms, 800 k-points): 21 s on 4 vCPUs (AMD EPYC).", "Together these used 7.9 vCPU-minutes."]}}